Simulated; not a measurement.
{"formula": "Sr2PdPt3Sn4", "space_group": "P-4m2", "property": "Bader charges", "method": {"name": "r²SCAN, with Bader's analysis of the density", "program": "our DFT code", "known_error": "In our tests on over 100 crystals, our DFT code's and VASP's mean charges of an element differed by 0.01 e in the median, and by about 0.3 e at most, in perchlorates, where our DFT code's match a calculation with all the electrons."}, "notes": ["Sites are numbered by element in the order of the structure's list, and are given only where an element's atoms differ by 0.05 e or more.", "A Bader charge is not an oxidation state: in a salt it's usually smaller, and in an alloy it also counts how the atoms share the space.", "Our own script averages the atoms' charges, and gives any maximum of the density on a bond between two like atoms of a non-metal or metalloid to those atoms.", "Electrons between the atoms, as in an electride, count as an atom's unless the density has a maximum there.", "The values leave out spin–orbit coupling."], "values": {"mean_charges_e": {"Sr": 1.44, "Pd": -0.69, "Pt": -1.35, "Sn": 0.47}, "charges_of_unlike_sites_e": {"Pt1": -1.17, "Pt2": -1.45, "Sn1": 0.51, "Sn2": 0.51, "Sn3": 0.42}, "mean_basin_volumes_Å3": {"Sr": 19.3, "Pd": 22.7, "Pt": 27.9, "Sn": 21.7}}, "structure": {"cell": {"a": 4.666, "c": 10.645}, "sites": [["Sr", "2g", 0, 0.5, 0.2451], ["Pd", "1a", 0, 0, 0], ["Pt", "1b", 0.5, 0.5, 0], ["Pt", "2g", 0, 0.5, 0.6273], ["Sn", "1c", 0.5, 0.5, 0.5], ["Sn", "1d", 0, 0, 0.5], ["Sn", "2g", 0, 0.5, 0.8774]], "relaxed_in": "r²SCAN", "starting_structure": "a calculated one from the Alexandria database"}, "ground_state": {"method": "r²SCAN", "program": "our DFT code", "energy_above_hull_meV_per_atom": 0, "magnetic_order": "none"}, "run_times": {"this_property": ["Our DFT code, r²SCAN single point with Bader charges (10 atoms, 384 k-points): 48 s on 4 vCPUs (AMD EPYC)."]}}